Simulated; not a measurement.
{"formula": "Nb3Ni2Si", "space_group": "Fd-3m", "property": "electron–phonon coupling and superconductivity", "method": {"name": "Harmonic phonons and their coupling to the electrons by linear response in r²SCAN, without spin–orbit coupling, and then the isotropic Eliashberg equations, with an assumed μ* of 0.13, the conventional value (arXiv:cond-mat/9604124), which we take at the phonons' root mean square energy", "program": "dft", "known_error": "In our tests on 39 superconductors it gave 0.3 to 5.5 times the measured transition temperature, and typically 1.3 times, on 20 its λ was typically 1.5 times the value inferred from experiment, and a few metals that hardly superconduct, or don't, got transitions of up to 12 K."}, "notes": ["The mesh of phonons stands for a supercell 11 Å wide. The electrons' smearing of 0.4 eV, with which the phonons were calculated, can hide a weak charge-density wave. For the sums over the Fermi surface, the phonons and their coupling were interpolated onto a much denser mesh.", "In our test, V and two compounds of Ni got three to five times their measured transitions, and other crystals that are rich in V, Cr or Ni may too.", "Our own script gets the gap at 0 K, which is Δ and not 2Δ, from the isotropic transition by Mitrović's fit, the coherence length from that gap, and the penetration depth from λ and the plasma energy, as means over directions for a crystal without defects."], "values": {"electron_phonon_coupling_lambda": 0.68, "lambda_by_the_element_that_moves": {"Nb": 0.5, "Ni": 0.16, "Si": 0.03}, "three_lowest_branches_share_of_lambda_percent": 19, "most_strongly_coupled_share_of_the_zone_that_gives_half_of_lambda_percent": 38, "superconducting_temperature_K": 3.7, "superconducting_temperature_at_other_mu_star_K": {"0.10": 5.0, "0.16": 2.5}, "superconducting_temperature_anisotropic_K": 4.0, "superconducting_temperature_by_mcmillans_formula_K": 4.1, "superconducting_temperature_by_allen_and_dynes_formula_K": 4.2, "superconducting_gap_meV": 0.57, "gap_spread_percent": 37, "london_penetration_depth_nm": 160, "coherence_length_nm": 30, "sommerfeld_coefficient_with_phonon_enhancement_mJ_per_K2_per_mol_of_formula_units": 19, "states_of_both_spins_at_fermi_level_per_eV_per_atom": 0.78, "plasma_energy_eV": 1.6, "root_mean_square_fermi_speed_1e6_m_per_s": 0.14, "coupling_weighted_logarithmic_mean_phonon_energy_meV": 14, "coupling_weighted_root_mean_square_phonon_energy_meV": 18, "lambda_times_mean_square_phonon_energy_meV2": 220, "phonon_energy_below_which_half_of_lambda_lies_meV": 16, "highest_phonon_energy_meV": 46}, "structure": {"origin_choice": 2, "cell": {"a": 11.153}, "sites": [["Nb", "48f", 0.4212, 0.125, 0.125], ["Ni", "32e", 0.2071, 0.2071, 0.2071], ["Si", "16c", 0, 0, 0]], "relaxed_in": "r²SCAN", "starting_structure": "a calculated one from the Materials Project"}, "ground_state": {"method": "r²SCAN", "program": "dft", "energy_above_hull_meV_per_atom": 56, "magnetic_order": "none"}, "notes_on_the_results": {"notes": ["The anisotropic transition temperature is from equations that let the gap vary over the Fermi surface, and follow the density of states away from the Fermi level. At a quarter of that temperature, the middle 90% of the states at the Fermi level have gaps of 0.48 to 0.70 meV, a spread of 37% of their mean.", "With an eighth of the points on the mesh for the Fermi surface, λ comes out 2% lower, and the transition 0.2 K lower. The full mesh's density of states is within 3% of the converged one. The phonons' own mesh wasn't refined. At q = (0.5, 0.5, 0.5) in the reciprocal axes of the cell that is given, where a distortion would double the primitive cell, the phonons are merely interpolated, so an instability there could be missed."]}, "run_times": {"this_property": ["r²SCAN single point (24 atoms, 3×3×3 k-mesh): 9 s on 4 vCPUs (AMD EPYC).", "r²SCAN single point (24 atoms, 7×7×7 k-mesh): 9 s on 16 vCPUs (AMD EPYC).", "r²SCAN relaxation (24 atoms, 5×5×5 k-mesh, 2 steps): 8 s on 16 vCPUs (AMD EPYC).", "r²SCAN DFPT electron–phonon coupling with its ground state, Boltzmann resistivity and Eliashberg equations (24 atoms, 108 k-points, 4-point q-mesh, 2,048-point fine k- and q-mesh): 83 min on 60 vCPUs (Intel Xeon).", "Together these used 83 vCPU-hours."]}}